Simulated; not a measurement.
{"property": "core-level binding energies and their shifts (XPS)", "surface": "bare Si(100), with buckled dimers (p(2×2))", "species": "CF3COOH (trifluoroacetic acid), adsorbed whole. 1 of its O is bonded to 1 Si of the surface; 1 of its C is bonded to 1 Si of the surface.", "structure_from": "r²SCAN+rVV10 in our DFT code relaxed it, after a search with a learned potential. It's the lowest structure found in which the adsorbate stays whole, but the search also met a lower product of a reaction. In that functional it lies at -2.04 eV from the clean slab and the free adsorbate.", "series": ["Core levels after adsorption of the carboxylic acids, RCOOH, on bare Si(100), with buckled dimers (p(2×2)), changing the group R", "Core levels after adsorption of CF3COOH on Si(100), changing how the surface is ended"], "slab": "The slab was cut from the bulk crystal, with 7 atomic layers and an H-capped back. The lowest 2 layers and their H are held. Here its cell has 56 Si, 17 H, 2 O, 2 C and 3 F in all, on 1.18 nm², which makes 0.85 of the added species per nm². The p(2×2) buckling stands in for the real face's closely related c(4×2).", "definition": "A binding energy is the energy that takes one electron out of that atom's core shell, with the other electrons relaxed and the nuclei held, as in the main line of an X-ray photoelectron spectrum (XPS). It counts from the clean face's vacuum level, with the substrate's own lines held where they are on the clean face, as spectra are aligned in practice. A measured spectrum counts from the sample's Fermi level, and so lies several eV lower, so it's the distances between the lines here, the substrate's included, that compare with one. A shift is this line less the other, so that a positive one is a higher binding energy. Its initial-state part is the change in the depth of the shell's Kohn–Sham level without a hole, and its final-state part is the rest, which is negative where the hole is better screened. Satellites, multiplets and vibrations are left out.", "method": "Plane-wave PAW DFT in VASP 6.6.1, in r²SCAN, HSE06 and PBEsol, all on that one structure, with a cutoff of 450 eV, real-space projectors, Gaussian smearing of 0.05 eV, a shifted 2×2 mesh, and the Coulomb kernel cut off across the vacuum. The PAW files are Si_GW, H, O, C and F. Each energy is the difference of two self-consistent total energies, with and without the hole (ΔSCF). The hole is spherical and has no spin, and the rest of the core is frozen. The runs have no spin. The electron leaves the slab. Our own classical correction turns the thin slab, with a hole in every cell, into a thick solid with one hole. It treats the hole as a charge in a layered dielectric (after Komsa and Pasquarello, Phys. Rev. Lett. 110, 095505, 2013), whose permittivity is the slab's own answer to a field in r²SCAN. With a hole the bands' fillings are held, with few or no empty bands, so VASP's warnings of too few bands and of their order are expected. The energy is minimised until a step gains under 3 meV, or for at most 16 steps (twice, if those still gain over 30), in PBEsol from the ground state's orbitals, and then in each other functional from the last one's. That aims at the state which grows out of the ground state, though where the hole pulls an empty level down, electrons can drift into it. HSE06 took one point of that mesh, plus r²SCAN's change from there to the whole mesh. Charges are Bader's, from critic2, and count the hole's own. They're only a rough guide to a shift, since a hole makes its atom's basin swell, and the border between two atoms of one element moves easily. So a species' gain of Bader electrons overstates what the hole draws from the slab, most of all where its atom is bonded to the surface. A bond here is a distance within about 0.4 Å of the sum of two covalent radii.", "scale": "The calculation gives only differences, so each functional is made to match one measured line of each element, which no shift depends on: O 1s at 539.9 eV in H2O gas (as given by Ozaki et al., 2016); C 1s at 290.84 eV in CH4 gas (as given by Wang and Chong, 2025); F 1s at 694.31 eV in HF gas (as given by Beach, 1985); Si 2p3/2 at 107.1 eV in SiH4 gas (our estimate from the 107.3 eV that Ozaki et al., 2016 give for Si 2p, which we take for the doublet's centre).", "known_errors": "Our lab check was on bare and ended faces of Si, Ge, diamond and SiC, small organic molecules on Si and Ge, and bare III–V faces. r²SCAN missed 31 measured shifts between two lines of one element in one sample by 0.12 eV on average, or 25% of their mean size (HSE06 by 0.12 eV and PBEsol by 0.14 eV), and by 0.6 at most, and had the right sign in 24 of the 25 of 0.2 eV or more. It missed 6 distances between lines of unlike elements by 0.17 eV on average, or 0.06% (HSE06 by 0.16 eV and PBEsol by 0.24 eV), and by 0.3 at most. In a change of those from one species or surface to another it missed by 0.23 eV, or 25% of the changes' mean size. That met our own marks. On the molecules by which we chose the PAW files, r²SCAN's shifts differed on average from those of all-electron PySCF, whose whole core relaxes, by 0.03 eV for O (2%; 8 molecules; 0.05 eV in the final-state part alone), 0.05 eV for C (1%; 10 molecules; 0.03 eV in the final-state part alone), 0.03 eV for F (3%; 8 molecules; 0.01 eV in the final-state part alone) and 0.18 eV for Si (7%; 6 molecules; 0.11 eV in the final-state part alone). In tests on a few insulators and semiconductors, a line moved by 0.03 eV on average and 0.16 at most with the holes twice as far apart, at the same coverage (21 holes, in PBEsol); by 0.03 eV on average and 0.10 at most with a thicker slab (9 holes, in PBEsol); by 0.01 eV on average and 0.08 at most with a finer k-mesh (15 holes, in PBEsol); by 0.03 eV on average and 0.13 at most with a cutoff of 600 eV and exact projectors (9 holes, in r²SCAN). No shift of a surface species from a free molecule was checked against measurements, and such a one also has the error of the face's vacuum level. The lines are for this coverage, and include the field of the species in the other cells. In three PBEsol tests outside metals, a quarter of the coverage moved a line by 0.14 to 0.37 eV, or 14 to 27% of the species' change to the vacuum level. A line also depends on its structure: bonds 0.02 Å shorter moved one molecule's Hf 4f by 0.22 eV.", "substrate": {"about": "Its own lines are of a hole on one atom near the clean slab's middle, which is only 4 Å under its outermost atoms, moved by their initial-state shifts to the mean of that element's atoms there.", "binding_energy_eV": {"Si 2p3/2": {"r²SCAN": 104.24, "HSE06": 104.29, "PBEsol": 104.34}}, "standard_deviation_of_those_atoms'_levels_in_r²SCAN_eV": {"Si": 0.17}, "electronic_permittivity_in_the_slab's_middle_in_r²SCAN": 12.7, "change_of_the_vacuum_level_from_the_clean_face's_in_r²SCAN_eV": 0.11}, "lines": [{"line": "O 1s", "atom": "O1", "which_is": "O in CF3COOH, bonded to C, and to Si of the surface", "atoms_like_it_with_itself": 1, "bond_lengths_ang": {"C": [1.42], "surface Si": [1.72]}, "height_over_the_clean_face's_outermost_heavy_atom_ang": 1.3, "binding_energy_eV": {"r²SCAN": 536.57, "HSE06": 536.52, "PBEsol": 536.62}, "shifts": [{"from": "free CF3COOH's O bonded to C", "eV": {"HSE06": -2.98, "PBEsol": -2.86}, "initial-state_part_in_r²SCAN_eV": 0.01, "final-state_part_in_r²SCAN_eV": -2.91}], "in_r²SCAN": {"bader_charge_without_and_with_the_hole_e": [-1.33, -0.79], "species'_gain_of_bader_electrons_with_the_hole": 0.32, "correction_for_the_hole's_images_already_included_eV": 2.57}}, {"line": "C 1s", "atom": "C2", "which_is": "C in CF3COOH, bonded to 2 O and C, and to Si of the surface", "atoms_like_it_with_itself": 1, "bond_lengths_ang": {"O": [1.39, 1.42], "C": [1.53], "surface Si": [1.99]}, "height_over_the_clean_face's_outermost_heavy_atom_ang": 1.4, "binding_energy_eV": {"r²SCAN": 292.27, "HSE06": 292.36, "PBEsol": 292.25}, "shifts": [{"from": "free CF3COOH's C bonded to 2 O and C", "eV": {"r²SCAN": -4.13, "HSE06": -4.29, "PBEsol": -3.99}, "initial-state_part_in_r²SCAN_eV": -0.85, "final-state_part_in_r²SCAN_eV": -3.28}], "in_r²SCAN": {"bader_charge_without_and_with_the_hole_e": [0.6, -0.17], "species'_gain_of_bader_electrons_with_the_hole": 0.36, "correction_for_the_hole's_images_already_included_eV": 2.64}}, {"line": "F 1s", "atom": "F3", "which_is": "F in CF3COOH, bonded to C", "atoms_like_it_with_itself": 3, "bond_lengths_ang": {"C": [1.34]}, "height_over_the_clean_face's_outermost_heavy_atom_ang": 2.6, "binding_energy_eV": {"r²SCAN": 692.78, "HSE06": 692.77, "PBEsol": 692.7}, "shifts": [{"from": "free CF3COOH's F bonded to C", "eV": {"r²SCAN": -1.79, "HSE06": -1.85, "PBEsol": -1.83}, "initial-state_part_in_r²SCAN_eV": -0.24, "final-state_part_in_r²SCAN_eV": -1.55}], "in_r²SCAN": {"bader_charge_without_and_with_the_hole_e": [-0.67, 0.07], "species'_gain_of_bader_electrons_with_the_hole": 0.18, "range_of_the_like_atoms'_initial-state_shifts_from_this_one_eV": [-0.01, 0.07], "correction_for_the_hole's_images_already_included_eV": 3.0}}, {"line": "O 1s", "atom": "O4", "which_is": "O in CF3COOH, bonded to H and C", "atoms_like_it_with_itself": 1, "bond_lengths_ang": {"H": [0.97], "C": [1.39]}, "height_over_the_clean_face's_outermost_heavy_atom_ang": 1.8, "binding_energy_eV": {"r²SCAN": 538.04, "HSE06": 538.0, "PBEsol": 538.0}, "shifts": [{"from": "free CF3COOH's O bonded to H and C", "eV": {"r²SCAN": -3.33, "HSE06": -3.38, "PBEsol": -3.32}, "initial-state_part_in_r²SCAN_eV": -1.16, "final-state_part_in_r²SCAN_eV": -2.17}], "in_r²SCAN": {"bader_charge_without_and_with_the_hole_e": [-1.2, -0.72], "species'_gain_of_bader_electrons_with_the_hole": 0.26, "correction_for_the_hole's_images_already_included_eV": 2.75}}, {"line": "C 1s", "atom": "C5", "which_is": "C in CF3COOH, bonded to 3 F and C", "atoms_like_it_with_itself": 1, "bond_lengths_ang": {"F": [1.34, 1.34, 1.34], "C": [1.53]}, "height_over_the_clean_face's_outermost_heavy_atom_ang": 2.5, "doubt": "Its energy was slow to settle, probably as electrons drifted into a level that the hole pulls down. So every functional's value may include some or all of that transfer, and a measured line may be split, or lie higher. ", "binding_energy_eV": {"r²SCAN": 296.75, "HSE06": 296.96, "PBEsol": 296.53}, "shifts": [{"from": "free CF3COOH's C bonded to 3 F and C", "eV": {"r²SCAN": -2.38, "HSE06": -2.42, "PBEsol": -2.39}, "initial-state_part_in_r²SCAN_eV": -0.47, "final-state_part_in_r²SCAN_eV": -1.91}], "in_r²SCAN": {"bader_charge_without_and_with_the_hole_e": [1.85, 0.87], "species'_gain_of_bader_electrons_with_the_hole": 0.26, "correction_for_the_hole's_images_already_included_eV": 2.91}}, {"line": "Si 2p3/2", "atom": "Si6", "which_is": "surface Si bonded to 3 Si, and to C of the species", "atoms_like_it_with_itself": 1, "bond_lengths_ang": {"Si": [2.32, 2.33, 2.34], "species C": [1.99]}, "height_over_the_clean_face's_outermost_heavy_atom_ang": -0.4, "binding_energy_eV": {"r²SCAN": 104.39, "HSE06": 104.47, "PBEsol": 104.47}, "shifts": [{"from": "the substrate's own line", "eV": {"r²SCAN": 0.15, "HSE06": 0.18, "PBEsol": 0.13}, "initial-state_part_in_r²SCAN_eV": 0.03, "final-state_part_in_r²SCAN_eV": 0.12}], "in_r²SCAN": {"bader_charge_without_and_with_the_hole_e": [0.49, -0.85], "correction_for_the_hole's_images_already_included_eV": 2.34}}, {"line": "Si 2p3/2", "atom": "Si7", "which_is": "surface Si bonded to 3 Si, and to O of the species", "atoms_like_it_with_itself": 1, "bond_lengths_ang": {"Si": [2.34, 2.35, 2.35], "species O": [1.72]}, "height_over_the_clean_face's_outermost_heavy_atom_ang": -0.4, "binding_energy_eV": {"r²SCAN": 104.78, "HSE06": 104.83, "PBEsol": 104.81}, "shifts": [{"from": "the substrate's own line", "eV": {"r²SCAN": 0.53, "HSE06": 0.54, "PBEsol": 0.47}, "initial-state_part_in_r²SCAN_eV": 0.31, "final-state_part_in_r²SCAN_eV": 0.22}], "in_r²SCAN": {"bader_charge_without_and_with_the_hole_e": [0.7, -0.34], "correction_for_the_hole's_images_already_included_eV": 2.32}}], "agreement_of_the_functionals": {"shifts_whose_sign_they_agree_on": 7, "shifts_whose_sign_they_disagree_on": 0, "their_mean_span": "0.10 eV, or 5% of the shifts' mean size"}, "clean_face's_top_atoms'_binding_energies_in_r²SCAN_eV": ["Si bonded to 3 Si, 0.0 Å deep: 103.74", "Si bonded to 4 Si, 1.5 Å deep: 104.27", "Si bonded to 3 Si, 0.7 Å deep: 104.46"], "structure": {"about": "In Å, with z along the outward normal. The atoms with lines are numbered, and the rest of the species and the slab's nearest atoms follow.", "cell_ang": [[10.872, 0.0, 0.0], [0.0, 10.872, 0.0], [0.0, 0.0, 23.0]], "atoms": ["O1 0.00 0.00 0.00", "C2 -1.14 0.84 0.15", "F3 -1.83 2.77 1.31", "O4 -2.26 0.10 0.56", "C5 -0.82 1.91 1.19", "Si6 -1.45 1.42 -1.72", "Si7 0.22 -0.21 -1.69", "F -0.59 1.37 2.40", "F 0.28 2.61 0.84", "H -1.98 -0.48 1.28", "Si -3.32 0.57 -2.80", "Si -0.57 3.31 -2.77", "Si -0.75 -2.09 -2.72", "Si 2.10 0.76 -2.72", "Si 1.51 4.00 -1.97", "Si -1.96 -0.76 -4.26", "Si 0.75 1.96 -4.24", "Si -3.99 -1.50 -1.96", "Si 3.05 2.40 -1.27"]}, "run_times": ["the ground state of a slab in VASP, in PBEsol and then r²SCAN, with its answer to a field (80 atoms): 701 s on 16 vCPUs (AMD EPYC).", "the ground state of a slab in VASP, in PBEsol and then r²SCAN and then HSE06 (80 atoms): 491 s on 16 vCPUs (AMD EPYC).", "a core hole of a slab in VASP, in PBEsol and then r²SCAN, 7 runs (80 atoms): 192 to 422 s each on 16 vCPUs (AMD EPYC, Intel Xeon).", "a core hole of a slab in VASP, in PBEsol and then r²SCAN and then HSE06, 7 runs (80 atoms): 287 to 633 s each on 16 vCPUs (AMD EPYC, Intel Xeon)."]}